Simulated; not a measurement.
{"formula": "YSbTe", "space_group": "Pnma", "property": "spin–orbit splittings at the band edges", "method": {"name": "r²SCAN with spin–orbit coupling", "program": "our DFT code", "known_error": "In our tests on 11 semiconductors with no atom heavier than tellurium, r²SCAN's split-off energies were typically 5% under the measured ones (in Carrier and Wei, arXiv:cond-mat/0403409), while its gaps are usually too narrow, and its spin splittings have had only one test against measurement (Sakano et al., arXiv:1205.3005)."}, "notes": ["The bands, and so the gap, were made self-consistent with spin–orbit coupling, with no atom moved.", "The crystal has an inversion, which with time reversal keeps every level twofold, so no band's spins are split.", "Coordinates of k are in the reciprocal axes of the conventional cell.", "The remaining notes are on the crystal's structure and ground state.", "Without spin–orbit coupling, a narrow gap in r²SCAN+rVV10 of a compound of Sb, Te, Hg or Tl can be too wide as well as too narrow."], "values": {"r²SCAN_gap_without_the_coupling_eV": 0.32, "r²SCAN_gap_with_the_coupling_eV": 0.28, "valence_top_at": "near k = (0.34, 0, 0)", "conduction_bottom_at": "Γ", "valence_spin_splitting_meV": 0, "valence_spin_splitting_coefficient_α_eV_Å": 0, "conduction_spin_splitting_meV": 0, "conduction_spin_splitting_coefficient_α_eV_Å": 0}, "structure": {"cell": {"a": 7.82, "b": 4.211, "c": 10.244}, "sites": [["Y", "4c", 0.2237, 0.25, 0.1603], ["Sb", "4c", 0.1122, 0.25, 0.457], ["Te", "4c", 0.0782, 0.25, 0.8474]], "relaxed_in": "r²SCAN+rVV10", "starting_structure": "a calculated one from the Alexandria database"}, "ground_state": {"method": "r²SCAN+rVV10", "program": "our DFT code", "energy_above_hull_meV_per_atom": 33, "magnetic_order": "none"}, "repeats": [{"of": "a study of the band edges with spin–orbit coupling", "report": ["VASP calculated the crystal again in r²SCAN with spin–orbit coupling, self-consistently and with no atom moved. VASP's levels were taken at the k-points of our DFT code's edges. The bands without the coupling are our DFT code's.", "Band gap with the coupling: 0.28 eV, indirect, from a point near k = (0.34, 0, 0) to Γ. Here k is in the reciprocal axes of the conventional cell.", "Without the coupling, neither edge is a threefold level that lies clear of the other bands, so no split-off energy is given.", "The crystal has an inversion, which with time reversal keeps every level twofold, so no band's spins are split."]}], "notes_on_the_results": {"notes": ["Without the coupling, neither edge is a threefold level that lies clear of the other bands, so no split-off energy is given.", "The remaining notes are on the crystal's structure and ground state.", "The crystal lies 33 meV per atom above another structure of this formula, one built by analogy with a form of LaSbTe, in space group Pnma too but with its atoms arranged differently."]}, "run_times": {"this_property": ["Our DFT code, r²SCAN single point, 2 runs (12 atoms): 6 s (36 k-points) and 10 s (120 k-points) on 4 vCPUs (AMD EPYC).", "Our DFT code, r²SCAN single point with band energies (12 atoms, 72 k-points, bands at 103 k-points): 11 s on 16 vCPUs (AMD EPYC).", "Our DFT code, r²SCAN single point with band energies, 2 runs (12 atoms, 72 k-points): 9 s (bands at 10 k-points) and 16 s (bands at 28 k-points) on 4 vCPUs (AMD EPYC).", "Our DFT code, r²SCAN+SOC single point with band energies (12 atoms, 48 k-points, with a search for the band edges over many further k-points): 19 s on 16 vCPUs (AMD EPYC).", "Together these used 11 vCPU-minutes."]}}